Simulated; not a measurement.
{"formula": "AuSe", "space_group": "C2/m", "property": "relaxed structure and ground state", "method": {"name": "r²SCAN0", "program": "dft", "in_general": "The crystal is relaxed with density functional theory in a plane-wave PAW code, using r²SCAN0, a hybrid of r²SCAN with a quarter of exact exchange, with spin. DFT starts from a learned potential's guess (PET-MAD or PET-OMat) where that lies near the starting structure, and from the starting structure too where the guess goes far. A few collinear magnetic orders are tried wherever a moment survives, and the relaxation keeps the starting symmetry unless such an order lowers it. All this is at 0 K, for perfectly ordered crystals, without zero-point energy, spin–orbit coupling, a Hubbard U or long-range dispersion forces. Here r²SCAN relaxes each crystal first and searches its magnetic orders. r²SCAN0 then relaxes it again on a coarser k-mesh, and its energy is corrected to the usual mesh by the change that r²SCAN shows between the two. In HSE06, where we tested it, that leaves an error of about 2 meV per atom in an insulator, and up to 20 in a metal. Where both functionals give a crystal no moments and a gap of over 0.15 eV, and r²SCAN shows that the coarser mesh displaces its structure, that is corrected in the same way.", "caveats": ["Another known form has the same space group, so a measurement may be of that."]}, "values": {"volume_Å3_per_atom": 25.46, "density_g_per_cm3": 9.0, "formation_energy_eV_per_atom": -0.158, "band_gap_eV": 1.4, "least_direct_gap_eV": 2.59, "magnetic_order": "none"}, "structure": {"cell": {"a": 9.046, "b": 3.658, "c": 6.329, "beta": 103.48}, "sites": [["Au", "2a", 0, 0, 0], ["Au", "2d", 0, 0.5, 0.5], ["Se", "4i", 0.1424, 0, 0.7214]], "relaxed_in": "r²SCAN0", "starting_structure": "a measured one from the Crystallography Open Database", "before_relaxation": {"space_group": "C2/m", "cell": {"a": 8.355, "b": 3.663, "c": 6.262, "beta": 106.03}, "sites": [["Au", "2a", 0, 0, 0], ["Au", "2d", 0, 0.5, 0.5], ["Se", "4i", 0.162, 0, 0.732]]}}, "measured": ["Measured at an unlisted temperature: a = 8.355 Å, b = 3.663 Å, c = 6.262 Å and β = 106.03° (Rabenau and Schulz, Journal of the Less Common Metals, 1976; COD 1510294). The relaxed volume is 10.6% larger. In the measured cell, the relaxed fractional coordinates put every atom within 0.16 Å of its measured place."], "notes_on_the_results": {"notes": ["Relaxed AuSe: space group C2/m, 4 atoms in the primitive cell, 25.46 Å³ per atom, 9.00 g/cm³", "Neighbours: Au1 has 2 Se at 2.41 Å (180° apart). Au2 has 4 Se at 2.48 Å [AuSe₄ square, angles 85 to 95°]. Se has 3 Au (1 at 2.41 and 2 at 2.48 Å). The shortest Au–Au distance is 3.65 Å.", "The strongest bonds, judged by their lengths, form layers, and the shortest contact between those is Au–Se at 3.78 Å.", "Formation energy: −0.158 eV per atom, from fcc Au (space group Fm-3m) and trigonal Se (space group P3_121).", "Magnetism: no moments.", "r²SCAN had relaxed the crystal to 25.08 Å³ per atom.", "Band gap (r²SCAN0): 1.40 eV, indirect, from the zone-boundary point k = (1, 0, −0.5) to a point near k = (1, 0.29, 0). The least direct gap is 2.59 eV, at a point near k = (0.78, 0.24, 0.19). On this structure r²SCAN's gap is 0.41 eV, and its least direct gap is 1.37 eV. Here k is in the reciprocal axes of the conventional cell."]}, "run_times": {"this_calculation": ["r²SCAN single point, 4 runs (4 atoms): from 5 s (98 k-points, spin-polarised) to 9 s (400 k-points) on 4 vCPUs (AMD EPYC), summing to 28 s.", "r²SCAN relaxation (4 atoms, 192 k-points, 8 steps): 11 s on 4 vCPUs (AMD EPYC).", "r²SCAN relaxation (4 atoms, 400 k-points, 2 steps): 3 s on 16 vCPUs (AMD EPYC).", "r²SCAN0 relaxation (4 atoms, 100 k-points, 6 steps): 29 s on 16 vCPUs (AMD EPYC).", "r²SCAN single point with band energies, 5 runs (4 atoms, 240 k-points): from 6 s (bands at 15 k-points) to 17 s (bands at 354 k-points) on 4 vCPUs (AMD EPYC), summing to 44 s.", "r²SCAN0 single point (4 atoms, 162 k-points): 13 s on 16 vCPUs (AMD EPYC).", "r²SCAN0 single point with band energies (4 atoms, 162 k-points, bands at 4 k-points): 47 s on 16 vCPUs (Intel Xeon).", "Together these used 30 vCPU-minutes."]}}